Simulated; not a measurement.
{"formula": "AgCuHgGeS4", "space_group": "I-4", "property": "surface energy and band edges", "of": {"face": "(0 0 1)", "terminations": ["half a plane of AgCu, with 2 S at 1.34 Å beneath it as cut", "half a plane of AgCu, with 2 S at 1.34 Å beneath it as cut"]}, "method": {"name": "r²SCAN on a slab, with HSE06 for the band edges that are marked so", "program": "dft", "known_error": "In our tests on ten faces, ionisation energies were on average 0.4 eV off in HSE06 and 0.8 in r²SCAN, and up to 1.1 and 1.7 too low (MgO), and seven faces' affinities 0.3 and 0.4 eV off on average, and up to 0.9 and 1.2; the surface energy is untested."}, "notes": ["The cut leaves half of one plane on each side, and a face that ends in a whole plane can have very different values.", "The cut breaks 6.3 Ag–S (2.53 Å) and 6.3 Cu–S (2.29 Å) bonds per nm², for the two new faces together.", "The slab's two sides end in the same planes, but their atoms may lie differently, so its energy and stress are their means, and any pair of numbers has one for each.", "The slab is bare and stoichiometric. A learned potential (PET-OMat) chose its cut and starting positions, from which r²SCAN relaxed it, with its middle held. A reconstruction may have been missed.", "The values leave out spin–orbit coupling.", "The remaining notes are on the crystal's structure and ground state.", "r²SCAN puts Cu's and Ag's filled d levels too high, so such a compound's gap is typically 0.6 to 1.1 eV too narrow, and can close."], "caution": "Some of these results are doubtful; see the notes after them.", "structure": {"cell": {"a": 5.632, "c": 10.804}, "sites": [["Ag", "2a", 0, 0, 0], ["Cu", "2b", 0, 0, 0.5], ["Hg", "2c", 0, 0.5, 0.25], ["Ge", "2d", 0, 0.5, 0.75], ["S", "8g", 0.2051, 0.2579, 0.6237]], "relaxed_in": "r²SCAN", "starting_structure": "a calculated one from the Open Quantum Materials Database", "slab": {"atoms": 64, "thickness_A": 21.6, "surface_cell": {"a": 5.63, "b": 11.26, "gamma": 90.0}}}, "values": {"mean_surface_energy_J_per_m2": 0.45, "ionisation_energy_eV": [4.96, 4.96], "electron_affinity_eV": [4.68, 4.68], "ionisation_energy_hse06_eV": [5.44, 5.44], "electron_affinity_hse06_eV": [4.4, 4.4], "mean_tensile_surface_stress_averaged_over_directions_N_per_m": 0.0, "outer_atoms_move_out_from_slab_middle_A": [{"Ag": -0.83, "Cu": -1.06}, {"Ag": -0.84, "Cu": -1.08}]}, "ground_state": {"method": "r²SCAN", "program": "dft", "energy_above_hull_meV_per_atom": 6, "magnetic_order": "none"}, "notes_on_the_results": {"notes": ["Relaxing moves Cu atoms by up to 1.1 Å, so the values are of a face that has rearranged, and may no longer end as it was cut."]}, "run_times": {"this_property": ["The learned potential PET-OMat, first guess at the structure, which DFT may not use (8 atoms): 8 s on 4 vCPUs (AMD EPYC).", "The learned potential PET-OMat, screening and relaxations of candidate slabs, 3 runs (at most 128 atoms): from 45 s (1 face) to 5.4 min (14 faces) on 16 vCPUs (AMD EPYC), summing to 7.3 min.", "r²SCAN single point, 24 runs: from 17 s (16 atoms, 105 k-points) to 7.6 min (96 atoms, 30 k-points, cell with vacuum) on 16 vCPUs (AMD EPYC), summing to 43 min.", "r²SCAN single point (8 atoms, 180 k-points): 24 s on 4 vCPUs (AMD EPYC).", "r²SCAN relaxation in a fixed cell, 6 runs (cell with vacuum): from 55 s (48 atoms, 8 k-points, 5 steps) to 4.1 min (80 atoms, 12 k-points, 7 steps) on 16 vCPUs (AMD EPYC), summing to 11 min.", "r²SCAN single point with band energies, 3 runs (15 k-points, cell with vacuum): from 1.7 min (48 atoms, bands at 22 k-points) to 3.6 min (80 atoms, bands at 17 k-points) on 16 vCPUs (AMD EPYC), summing to 8.2 min.", "r²SCAN single point with band energies (8 atoms, 5×5×5 k-mesh, bands at 1 k-point): 11 s on 4 vCPUs (AMD EPYC).", "HSE06 single point with band energies (8 atoms, 5×5×5 k-mesh, bands at 1 k-point): 33 s on 16 vCPUs (AMD EPYC).", "HSE06 single point, 3 runs (6 k-points, cell with vacuum): from 14 min (32 atoms) to 39 min (48 atoms) on 16 vCPUs (AMD EPYC), summing to 87 min.", "Together these used 42 vCPU-hours.", "These runs were for 5 cuts of its faces together."]}}